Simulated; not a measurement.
{"formula": "Sb2Te3", "space_group": "P-3m1", "property": "Seebeck coefficient against doping and temperature", "of": {"carriers": "electrons"}, "method": {"name": "Boltzmann equation at a constant relaxation time, on r²SCAN's bands with spin–orbit coupling and without rVV10", "program": "The DFT code and BoltzTraP2 26.3.1", "known_error": "In our tests on six undoped semimetals at 300 K, it had the wrong sign in four, and missed the measured coefficients by 9 to 177 μV/K. In later tests with the DFT code on ScAs and WSi₂, whose bands overlap by over 1 eV, it had the right signs, and missed their small coefficients by up to 7 μV/K. In our tests on 18 doped crystals with gaps under 1 eV in r²SCAN, it missed 76 measured coefficients by 24 μV/K in the median, and nine in ten by under 100. Our checks add no k-points between the lines that a note describes, so a value can occasionally be off by several times what they show, above all where many bands cross near an edge, as in a supercell. The valence and conduction bands come so close near the Fermi level that the interpolation may not follow them, which our checks wouldn't show. That can put the mean conductivities about 10% off, the first set's mean coefficients about 10% or 10 μV/K, whichever is more, and the other values perhaps further."}, "notes": ["Each mass is that of one parabolic band with as many electrons and the same conductivity or Seebeck coefficient. Those are of the electrons alone, and count the undoped crystal's own among them.", "While one sign of carrier conducts, the coefficient depends on how the relaxation time changes with energy, and not on its length. The second set of values has scattering in proportion to the density of states, which in doped crystals missed measurements by more, nearly always falling short, and sometimes had the wrong sign.", "Doping only moves the Fermi level in the static crystal's bands, which is crude at 10²¹ per cm³. Phonon drag and polarons are left out, and whether the crystal can be so doped or so heated isn't calculated.", "The remaining notes are on the crystal's structure and ground state.", "Without spin–orbit coupling, a narrow gap in r²SCAN+rVV10 of a compound of Sb, Te, Hg or Tl can be too wide as well as too narrow.", "With spin–orbit coupling a gap in r²SCAN+rVV10 is usually too narrow, so it needn't be nearer the real one than the gap without."], "caution": "Some of these results are doubtful; see the notes after them.", "structure": {"cell": {"a": 4.267, "c": 10.584}, "sites": [["Sb", "2d", "1/3", "2/3", 0.1876], ["Te", "1a", 0, 0, 0], ["Te", "2d", "1/3", "2/3", 0.6514]], "relaxed_in": "r²SCAN+rVV10", "starting_structure": "a calculated one from the Open Quantum Materials Database"}, "values": {"net_doping_per_cm3": [1e+18, 1e+19, 1e+20, 1e+21], "seebeck_coefficient_microvolt_per_K": {"300 K": [-197, -172, -64, -59], "600 K": [-33, -175, -122, -100], "900 K": [-5, -61, -176, -128]}, "seebeck_coefficient_with_scattering_by_density_of_states_microvolt_per_K": {"300 K": [1, -6, -50, -1], "600 K": [21, 1, -47, 12], "900 K": [1, -4, -36, 15]}, "seebeck_coefficient_by_axis_microvolt_per_K": {"a": {"300 K": [-206, -170, -61, -51], "600 K": [-59, -183, -116, -88], "900 K": [-31, -81, -167, -116]}, "c": {"300 K": [48, -266, -108, -94], "600 K": [206, -49, -197, -148], "900 K": [156, 84, -261, -177]}}, "conductivity_over_relaxation_time_1e18_per_ohm_m_s": {"300 K": [0.28, 1.5, 9.8, 56], "600 K": [1.1, 1.5, 9.0, 56], "900 K": [3.1, 3.3, 8.3, 54]}, "conductivity_over_relaxation_time_by_axis_1e18_per_ohm_m_s": {"a": {"300 K": [0.4, 2.2, 14, 69], "600 K": [1.5, 2.2, 13, 68], "900 K": [4.1, 4.3, 11, 64]}, "c": {"300 K": [0.027, 0.083, 1.7, 32], "600 K": [0.32, 0.27, 1.8, 33], "900 K": [1.3, 1.2, 2.4, 33]}}, "undoped_seebeck_coefficient_microvolt_per_K": {"300 K": -20, "600 K": -6, "900 K": 1}, "undoped_seebeck_coefficient_with_scattering_by_density_of_states_microvolt_per_K": {"300 K": 50, "600 K": 23, "900 K": 1}, "undoped_seebeck_coefficient_by_axis_microvolt_per_K": {"a": {"300 K": -38, "600 K": -34, "900 K": -25}, "c": {"300 K": 206, "600 K": 226, "900 K": 163}}, "undoped_conductivity_over_relaxation_time_1e18_per_ohm_m_s": {"300 K": 0.2, "600 K": 1.1, "900 K": 3.1}, "undoped_conductivity_over_relaxation_time_by_axis_1e18_per_ohm_m_s": {"a": {"300 K": 0.28, "600 K": 1.4, "900 K": 4.0}, "c": {"300 K": 0.044, "600 K": 0.34, "900 K": 1.3}}, "undoped_carriers_of_each_sign_per_cm3": {"300 K": 4.1e+17, "600 K": 4.4e+18, "900 K": 1.9e+19}, "fermi_level_above_the_conduction_band_bottom_eV": {"300 K": [0.0, 0.06, 0.18, 0.48], "600 K": [-0.04, 0.01, 0.17, 0.46], "900 K": [-0.03, -0.01, 0.13, 0.42]}, "conductivity_mass_in_electron_masses": {"300 K": [0.14, 0.19, 0.29, 0.5], "600 K": [0.24, 0.25, 0.31, 0.5], "900 K": [0.31, 0.32, 0.36, 0.52]}, "seebeck_mass_in_electron_masses": {"300 K": [0.24, 0.36, 0.47, 2.0], "600 K": [0.42, 0.43, 0.5, 1.8], "900 K": [0.56, 0.57, 0.66, 1.6]}, "highest_power_factor_over_relaxation_time_1e10_W_per_m_K2_s": {"300 K": 20, "600 K": 56, "900 K": 89}, "doping_at_that_power_factor_per_cm3": {"300 K": 1e+21, "600 K": 1e+21, "900 K": 1e+21}, "seebeck_coefficient_at_that_power_factor_microvolt_per_K": {"300 K": -59, "600 K": -100, "900 K": -128}, "with_a_coefficient_of_at_least_100_microvolt_per_K": {"highest_power_factor_over_relaxation_time_1e10_W_per_m_K2_s": {"300 K": 5.5}, "doping_at_that_power_factor_per_cm3": {"300 K": 4e+19}, "seebeck_coefficient_at_that_power_factor_microvolt_per_K": {"300 K": -113}}, "gap_of_these_bands_eV": 0.03}, "ground_state": {"method": "r²SCAN+rVV10", "program": "dft", "energy_above_hull_meV_per_atom": 0, "magnetic_order": "none"}, "notes_on_the_results": {"notes": ["The undoped crystal's own electrons and holes change the coefficient by 10 μV/K or more up to 10¹⁸ per cm³ at 300 K, up to 10¹⁹ at 600 K and up to 10²⁰ at 900 K, and the second set's often at heavier doping and lower temperature too. Those values hang on the gap, and on giving electrons and holes the same relaxation time. r²SCAN usually makes a gap too narrow. HSE06 gives these bands a gap of 0.16 eV.", "The bands have a gap of 0.03 eV, against a gap of 0.37 eV without spin–orbit coupling. A narrow gap or an overlap can change much with the method, and these results with it.", "Within 0.3 eV of their bottom, the conduction bands have minima at Γ (one valley).", "The sums count the calculated bands' states within 1.2 eV of the band edges, with BoltzTraP2's limit on the Fermi function's argument (fd._FD_XMAX) set to 60. For the second set, our script finds the mean squared velocity at each energy in bins of 0.005 meV, on up to eight randomly shifted k-meshes.", "BoltzTraP2 interpolated the bands from 569 k-points that symmetry leaves distinct, and misses further points near the edges by about 2 meV. The crystal's lattice planes lie up to 10.6 Å apart, so each k-point near a band edge was put on a line of 12 across the zone, at right angles to those planes. As a check, the sums were repeated with lines of half as many, and with a Fourier series that is smoother from one line to the next, and on a coarser mesh of the interpolated bands, each time with other random shifts. That changes the given tables of Seebeck coefficients and conductivities by 5% or less, with a coefficient's size taken as at least 86 μV/K and at most 500.", "The undoped values hang on the gap, and the coefficient above all on the assumption that electrons and holes have the same relaxation time. At 300 and 600 K the two sets disagree even in its sign, so the bands alone don't settle it.", "The values without an axis are for grains of all orientations side by side. It can conduct under 5% as well along c as it does at best, so the coefficient there is of little use, and a few carriers of the other sign can set it.", "The highest power factor is sought among the dopings of 10¹⁷ to 10²¹ per cm³ that give the coefficient the carriers' own sign, and leave the Fermi level within 0.5 eV of the gap. At 300, 600 and 900 K it is still rising at one of those limits. At 300 K its coefficient is under 100 μV/K in size, so the carriers' own conduction of heat would leave a poor thermoelectric."]}, "run_times": {"this_property": ["r²SCAN single point, 2 runs (5 atoms): 3 s (81 k-points) and 4 s (243 k-points) on 4 vCPUs (AMD EPYC).", "r²SCAN single point with band energies, 4 runs (5 atoms, 144 k-points): from 7 s (bands at 26 k-points) to 12 s (bands at 122 k-points) on 4 vCPUs (AMD EPYC), summing to 36 s.", "r²SCAN+SOC single point with band energies, 4 runs (5 atoms, 144 k-points): from 6 s (bands at 31 k-points) to 16 s (bands at 111 k-points) on 16 vCPUs (AMD EPYC), summing to 42 s.", "r²SCAN+SOC single point with band energies, 2 runs (5 atoms, 144 k-points, bands at 188 k-points): 57 to 90 s each on 4 vCPUs (Intel Xeon).", "BoltzTraP2, band interpolation and Boltzmann transport, 4 runs (5 atoms, 7 bands): from 16 s to 37 s (both of those: 569 irreducible k-points) on 4 vCPUs (AMD EPYC), summing to 1.8 min.", "BoltzTraP2, band interpolation and search for valleys (5 atoms, 7 bands, 199 irreducible k-points): 7 s on 4 vCPUs (Intel Xeon).", "Together these used 32 vCPU-minutes."]}}